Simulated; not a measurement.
{"material": "In₀.₁₂₅Al₀.₈₇₅N/Al₀.₈₇₅Ga₀.₁₂₅N on GaN(0001)", "family": "junctions of wurtzite nitrides and oxides", "design": {"substrate": "GaN", "face": "0001", "first": "In0.125Al0.875N", "second": "Al0.875Ga0.125N"}, "junction": "In₀.₁₂₅Al₀.₈₇₅N/Al₀.₈₇₅Ga₀.₁₂₅N on GaN(0001)", "substrate": "GaN", "face": "0001", "method": "VASP. Each layer is strained to the substrate's lattice and relaxed in r²SCAN+rVV10. Its band edges are HSE06's, plus the shift that spin–orbit coupling gives the valence edge in r²SCAN. A superlattice of the two, relaxed in r²SCAN, lines them up. An alloy's conduction edge is the centre of its lowest unfolded valley.", "check_against_measurements": {"summary": "Against ten measured wurtzite junctions, all with GaN or ZnO as one side, changes in the barrier for holes were worse than predicting none. That comes from ScAlN on GaN, which missed a second-hand value (Jin et al., 2020, as quoted by Lonergan et al., 2026) by 0.79 eV. Our DFT code gives the same barrier within 0.01, and the cause is unchecked. Scandium was left out of these rules after that was seen. The other nine missed by 0.07 on average, where their measured barriers average only 0.11 and none is over 0.25, so they miss the bar too. Of four barriers for electrons, two came out at about half the measured value, and one at over twice it. Larger barriers are unchecked, and the gaps weren't scored.", "properties": {"barrier for electrons": {"bar": "missed, with only four measured junctions against the six needed, which were 0.18 eV off on barriers that average 0.33", "least_change_taken_as_resolved": "0.35 eV"}, "barrier for holes": {"bar": "missed, with an error in a change of 0.25 eV, or 0.09 without one junction with scandium, where predicting no change has 0.17 and the bar is half of that", "least_change_taken_as_resolved": "0.35 eV"}}, "failed": {"barrier for holes, counting one junction with scandium, which was then left out of the family": "an error in a change of 0.25 eV, against a bar of 0.09 and 0.17 for predicting no change"}}, "limits": "The atoms are at rest and the interfaces abrupt. Each layer is taken as coherent and uniform, whether or not it could be grown so. This method's gaps are mostly too small, by up to about 0.3 eV in cubic III–V compounds, 0.5 in cubic II–VI ones and 0.9 in ZnO, so it can close a narrow gap that is really open. On this polar face the layers' polarisation gives them fields. The barriers are the steps at the interfaces, without those. An alloy's small cell can split its top valence bands without any strain, which lifts its valence edge. The small cell also mixes the valleys, so the conduction edge can lie 0.3 eV above the cell's lowest level, and is then uncertain by about 0.1. The line-up is the mean over two cuts of the alloy's cell, of which the first is shown.", "definition": "A barrier is the step in energy that a carrier meets in passing from the first layer into the second, as the mean of the superlattice's two interfaces. For electrons it is the second layer's conduction edge less the first's, and for holes the first layer's valence edge less the second's.", "barriers_eV": {"HSE06": {"electrons": 0.495, "holes": -0.033}, "HSE06 with spin–orbit coupling": {"electrons": 0.495, "holes": -0.034}}, "alignment_as_calculated": "of type II, with electrons in the first layer and holes in the second, whose edges lie 4.30 eV apart, though its smaller barrier is near enough to zero for the method's error to change the type", "fields_along_0001_in_the_superlattices_layers_MV_per_cm": [-1.5, 2.0], "first_layer": {"material": "In0.125Al0.875N", "cell": "one special quasirandom structure of 32 atoms", "unstrained_a_by_Vegards_law_A": 3.157, "mean_strain_in_plane_percent": 0.79, "strain_along_growth_axis_percent": -0.35, "mean_tensile_stress_in_plane_GPa": 3.5, "mean_bond_lengths_A": {"Al–N": 1.909, "In–N": 2.1}, "band_gap_eV": {"HSE06": 4.338, "HSE06 with spin–orbit coupling": 4.338}, "HSE06_valleys_above_conduction_edge_eV": {"Γ": [0.0], "U": [1.48, 1.49, 1.48], "K": [1.84], "M": [2.26, 2.24, 2.26]}, "r2SCAN_splitting_of_top_two_valence_bands_by_strain_and_the_cells_low_symmetry_eV": 0.122, "structure_before_relaxing": {"cell_A": [[6.364, 0.0, 0.0], [-3.182, 5.511, 0.0], [0.0, 0.0, 10.078]], "symbols": ["In", "N", "Al", "N", "Al", "N", "Al", "N", "Al", "N", "In", "N", "Al", "N", "Al", "N", "Al", "N", "Al", "N", "Al", "N", "Al", "N", "Al", "N", "Al", "N", "Al", "N", "Al", "N"], "positions_A": [[0.0, 1.837, 1.26], [0.0, 1.837, 3.149], [1.591, 0.919, 3.779], [1.591, 0.919, 0.63], [0.0, 1.837, 6.299], [0.0, 1.837, 8.189], [1.591, 0.919, 8.818], [1.591, 0.919, 5.669], [-1.591, 4.593, 1.26], [-1.591, 4.593, 3.149], [0.0, 3.674, 3.779], [0.0, 3.674, 0.63], [-1.591, 4.593, 6.299], [-1.591, 4.593, 8.189], [0.0, 3.674, 8.818], [0.0, 3.674, 5.669], [3.182, 1.837, 1.26], [3.182, 1.837, 3.149], [4.773, 0.919, 3.779], [4.773, 0.919, 0.63], [3.182, 1.837, 6.299], [3.182, 1.837, 8.189], [4.773, 0.919, 8.818], [4.773, 0.919, 5.669], [1.591, 4.593, 1.26], [1.591, 4.593, 3.149], [3.182, 3.674, 3.779], [3.182, 3.674, 0.63], [1.591, 4.593, 6.299], [1.591, 4.593, 8.189], [3.182, 3.674, 8.818], [3.182, 3.674, 5.669]]}, "structure_after_relaxing": {"cell_A": [[6.364, 0.0, 0.0], [-3.182, 5.511, 0.0], [0.0, 0.0, 10.091]], "symbols": ["In", "N", "Al", "N", "Al", "N", "Al", "N", "Al", "N", "In", "N", "Al", "N", "Al", "N", "Al", "N", "Al", "N", "Al", "N", "Al", "N", "Al", "N", "Al", "N", "Al", "N", "Al", "N"], "positions_A": [[-0.0, 1.823, 1.212], [-0.0, 1.698, 3.331], [1.598, 0.904, 3.81], [1.73, 0.857, 0.556], [-0.0, 1.807, 6.335], [-0.0, 1.82, 8.252], [1.617, 0.911, 8.773], [1.601, 0.899, 5.729], [-1.598, 4.612, 1.183], [-1.717, 4.679, 3.086], [0.0, 3.72, 3.814], [0.0, 3.822, 0.577], [-1.614, 4.589, 6.344], [-1.616, 4.591, 8.229], [0.0, 3.694, 8.759], [-0.0, 3.671, 5.941], [3.182, 1.826, 1.23], [3.182, 1.835, 3.18], [4.766, 0.904, 3.81], [4.634, 0.857, 0.556], [3.182, 1.84, 6.282], [3.182, 1.85, 8.177], [4.747, 0.911, 8.773], [4.763, 0.899, 5.729], [1.598, 4.612, 1.183], [1.717, 4.679, 3.086], [3.182, 3.693, 3.738], [3.182, 3.661, 0.63], [1.614, 4.589, 6.344], [1.616, 4.591, 8.229], [3.182, 3.663, 8.812], [3.182, 3.676, 5.674]]}}, "second_layer": {"material": "Al0.875Ga0.125N", "cell": "one special quasirandom structure of 32 atoms", "unstrained_a_by_Vegards_law_A": 3.112, "mean_strain_in_plane_percent": 2.25, "strain_along_growth_axis_percent": -1.19, "mean_tensile_stress_in_plane_GPa": 10.2, "mean_bond_lengths_A": {"Al–N": 1.911, "Ga–N": 1.963}, "band_gap_eV": {"HSE06": 4.8, "HSE06 with spin–orbit coupling": 4.799}, "HSE06_valleys_above_conduction_edge_eV": {"Γ": [0.0], "U": [1.2, 1.2, 1.2], "K": [1.54], "M": [1.73, 1.72, 1.73]}, "r2SCAN_splitting_of_top_two_valence_bands_by_strain_and_the_cells_low_symmetry_eV": 0.385, "structure_before_relaxing": {"cell_A": [[6.364, 0.0, 0.0], [-3.182, 5.511, 0.0], [0.0, 0.0, 9.86]], "symbols": ["Al", "N", "Al", "N", "Al", "N", "Al", "N", "Al", "N", "Al", "N", "Al", "N", "Al", "N", "Al", "N", "Al", "N", "Al", "N", "Ga", "N", "Al", "N", "Al", "N", "Ga", "N", "Al", "N"], "positions_A": [[0.0, 1.837, 1.232], [0.0, 1.837, 3.081], [1.591, 0.919, 3.697], [1.591, 0.919, 0.616], [0.0, 1.837, 6.162], [0.0, 1.837, 8.011], [1.591, 0.919, 8.627], [1.591, 0.919, 5.546], [-1.591, 4.593, 1.232], [-1.591, 4.593, 3.081], [0.0, 3.674, 3.697], [0.0, 3.674, 0.616], [-1.591, 4.593, 6.162], [-1.591, 4.593, 8.011], [0.0, 3.674, 8.627], [0.0, 3.674, 5.546], [3.182, 1.837, 1.232], [3.182, 1.837, 3.081], [4.773, 0.919, 3.697], [4.773, 0.919, 0.616], [3.182, 1.837, 6.162], [3.182, 1.837, 8.011], [4.773, 0.919, 8.627], [4.773, 0.919, 5.546], [1.591, 4.593, 1.232], [1.591, 4.593, 3.081], [3.182, 3.674, 3.697], [3.182, 3.674, 0.616], [1.591, 4.593, 6.162], [1.591, 4.593, 8.011], [3.182, 3.674, 8.627], [3.182, 3.674, 5.546]]}, "structure_after_relaxing": {"cell_A": [[6.364, 0.0, 0.0], [-3.182, 5.511, 0.0], [0.0, 0.0, 9.873]], "symbols": ["Al", "N", "Al", "N", "Al", "N", "Al", "N", "Al", "N", "Al", "N", "Al", "N", "Al", "N", "Al", "N", "Al", "N", "Al", "N", "Ga", "N", "Al", "N", "Al", "N", "Ga", "N", "Al", "N"], "positions_A": [[0.007, 1.839, 1.217], [0.006, 1.837, 3.116], [1.591, 0.917, 3.673], [1.591, 0.919, 0.645], [0.003, 1.838, 6.129], [0.036, 1.859, 8.033], [1.591, 0.919, 8.61], [1.591, 0.915, 5.579], [-1.591, 4.594, 1.206], [-1.591, 4.596, 3.106], [-0.004, 3.674, 3.661], [-0.003, 3.672, 0.653], [-1.591, 4.593, 6.14], [-1.591, 4.593, 8.054], [-0.006, 3.672, 8.621], [-0.039, 3.656, 5.559], [3.175, 1.839, 1.217], [3.176, 1.837, 3.116], [4.773, 0.921, 3.658], [4.773, 0.921, 0.711], [3.179, 1.838, 6.129], [3.146, 1.859, 8.033], [4.773, 0.926, 8.623], [4.773, 0.959, 5.562], [1.591, 4.586, 1.213], [1.591, 4.589, 3.117], [3.186, 3.674, 3.661], [3.185, 3.672, 0.653], [1.591, 4.59, 6.132], [1.591, 4.553, 8.09], [3.188, 3.672, 8.621], [3.221, 3.656, 5.559]]}}, "superlattice_before_relaxing": {"cell_A": [[6.364, 0.0, 0.0], [-3.182, 5.511, 0.0], [0.0, 0.0, 29.946]], "symbols": ["In", "N", "Al", "N", "Al", "N", "Al", "N", "Al", "N", "In", "N", "Al", "N", "Al", "N", "Al", "N", "Al", "N", "Al", "N", "Al", "N", "Al", "N", "Al", "N", "Al", "N", "Al", "N", "In", "N", "Al", "N", "Al", "N", "In", "N", "Al", "N", "Al", "N", "Al", "N", "Al", "N", "Al", "N", "Al", "N", "Al", "N", "Al", "N", "Al", "N", "Al", "N", "Al", "N", "Al", "N", "Al", "N", "Al", "N", "Al", "N", "Ga", "N", "Al", "N", "Al", "N", "Ga", "N", "Al", "N", "Al", "N", "Al", "N", "Al", "N", "Al", "N", "Al", "N", "Al", "N", "Al", "N", "Al", "N"], "positions_A": [[-0.0, 1.823, 1.212], [-0.0, 1.698, 3.331], [1.598, 0.904, 3.81], [1.73, 0.857, 0.556], [-0.0, 1.807, 6.335], [-0.0, 1.82, 8.252], [1.617, 0.911, 8.773], [1.601, 0.899, 5.729], [-1.598, 4.612, 1.183], [-1.717, 4.679, 3.086], [-0.0, 3.72, 3.814], [-0.0, 3.822, 0.577], [-1.614, 4.589, 6.344], [-1.616, 4.591, 8.229], [-0.0, 3.694, 8.759], [-0.0, 3.671, 5.941], [3.182, 1.826, 1.23], [3.182, 1.835, 3.18], [4.766, 0.904, 3.81], [4.634, 0.857, 0.556], [3.182, 1.84, 6.282], [3.182, 1.85, 8.177], [4.747, 0.911, 8.773], [4.763, 0.899, 5.729], [1.598, 4.612, 1.183], [1.717, 4.679, 3.086], [3.182, 3.693, 3.738], [3.182, 3.661, 0.63], [1.614, 4.589, 6.344], [1.616, 4.591, 8.229], [3.182, 3.663, 8.812], [3.182, 3.676, 5.674], [-0.0, 1.823, 11.303], [-0.0, 1.698, 13.422], [1.598, 0.904, 13.901], [1.73, 0.857, 10.647], [-1.598, 4.612, 11.274], [-1.717, 4.679, 13.177], [-0.0, 3.72, 13.905], [-0.0, 3.822, 10.668], [3.182, 1.826, 11.321], [3.182, 1.835, 13.271], [4.766, 0.904, 13.901], [4.634, 0.857, 10.647], [1.598, 4.612, 11.274], [1.717, 4.679, 13.177], [3.182, 3.693, 13.83], [3.182, 3.661, 10.722], [0.007, 1.839, 16.354], [0.006, 1.837, 18.252], [1.591, 0.917, 18.809], [1.591, 0.919, 15.781], [0.003, 1.838, 21.266], [0.036, 1.859, 23.169], [1.591, 0.919, 23.747], [1.591, 0.915, 20.716], [-1.591, 4.594, 16.342], [-1.591, 4.596, 18.243], [-0.004, 3.674, 18.798], [-0.003, 3.672, 15.79], [-1.591, 4.593, 21.277], [-1.591, 4.593, 23.191], [-0.006, 3.672, 23.758], [-0.039, 3.656, 20.695], [3.175, 1.839, 16.354], [3.176, 1.837, 18.252], [4.773, 0.921, 18.794], [4.773, 0.921, 15.848], [3.179, 1.838, 21.266], [3.146, 1.859, 23.169], [4.773, 0.926, 23.76], [4.773, 0.959, 20.698], [1.591, 4.586, 16.349], [1.591, 4.589, 18.254], [3.186, 3.674, 18.798], [3.185, 3.672, 15.79], [1.591, 4.59, 21.268], [1.591, 4.553, 23.227], [3.188, 3.672, 23.758], [3.221, 3.656, 20.695], [0.007, 1.839, 26.227], [0.006, 1.837, 28.125], [1.591, 0.917, 28.682], [1.591, 0.919, 25.654], [-1.591, 4.594, 26.215], [-1.591, 4.596, 28.116], [-0.004, 3.674, 28.671], [-0.003, 3.672, 25.663], [3.175, 1.839, 26.227], [3.176, 1.837, 28.125], [4.773, 0.921, 28.667], [4.773, 0.921, 25.721], [1.591, 4.586, 26.222], [1.591, 4.589, 28.127], [3.186, 3.674, 28.671], [3.185, 3.672, 25.663]]}, "superlattice_after_relaxing": {"cell_A": [[6.364, 0.0, 0.0], [-3.182, 5.511, 0.0], [0.0, 0.0, 29.946]], "symbols": ["In", "N", "Al", "N", "Al", "N", "Al", "N", "Al", "N", "In", "N", "Al", "N", "Al", "N", "Al", "N", "Al", "N", "Al", "N", "Al", "N", "Al", "N", "Al", "N", "Al", "N", "Al", "N", "In", "N", "Al", "N", "Al", "N", "In", "N", "Al", "N", "Al", "N", "Al", "N", "Al", "N", "Al", "N", "Al", "N", "Al", "N", "Al", "N", "Al", "N", "Al", "N", "Al", "N", "Al", "N", "Al", "N", "Al", "N", "Al", "N", "Ga", "N", "Al", "N", "Al", "N", "Ga", "N", "Al", "N", "Al", "N", "Al", "N", "Al", "N", "Al", "N", "Al", "N", "Al", "N", "Al", "N", "Al", "N"], "positions_A": [[-0.001, 1.822, 1.229], [-0.0, 1.704, 3.348], [1.598, 0.91, 3.818], [1.728, 0.857, 0.58], [-0.0, 1.81, 6.331], [-0.0, 1.822, 8.247], [1.617, 0.913, 8.76], [1.602, 0.902, 5.735], [-1.602, 4.618, 1.207], [-1.72, 4.684, 3.105], [0.001, 3.726, 3.815], [-0.001, 3.828, 0.622], [-1.614, 4.592, 6.341], [-1.617, 4.593, 8.223], [-0.0, 3.696, 8.745], [-0.0, 3.675, 5.944], [3.183, 1.83, 1.236], [3.182, 1.84, 3.191], [4.766, 0.91, 3.819], [4.636, 0.858, 0.573], [3.182, 1.843, 6.282], [3.182, 1.852, 8.174], [4.747, 0.913, 8.76], [4.762, 0.902, 5.735], [1.602, 4.619, 1.203], [1.72, 4.685, 3.103], [3.182, 3.697, 3.749], [3.183, 3.67, 0.646], [1.613, 4.592, 6.342], [1.616, 4.593, 8.224], [3.182, 3.666, 8.798], [3.182, 3.678, 5.681], [-0.0, 1.824, 11.276], [-0.001, 1.699, 13.398], [1.599, 0.904, 13.865], [1.731, 0.858, 10.633], [-1.599, 4.613, 11.251], [-1.72, 4.678, 13.152], [0.0, 3.722, 13.865], [-0.0, 3.824, 10.654], [3.182, 1.828, 11.298], [3.182, 1.836, 13.245], [4.764, 0.904, 13.866], [4.633, 0.858, 10.633], [1.599, 4.613, 11.251], [1.72, 4.679, 13.152], [3.182, 3.692, 13.803], [3.182, 3.662, 10.706], [0.001, 1.801, 16.361], [0.001, 1.809, 18.259], [1.591, 0.912, 18.823], [1.605, 0.896, 15.776], [0.003, 1.838, 21.269], [0.037, 1.859, 23.167], [1.589, 0.917, 23.75], [1.594, 0.914, 20.721], [-1.61, 4.591, 16.391], [-1.611, 4.594, 18.273], [-0.005, 3.663, 18.779], [0.0, 3.671, 15.992], [-1.587, 4.589, 21.277], [-1.587, 4.593, 23.186], [-0.006, 3.669, 23.76], [-0.038, 3.649, 20.684], [3.181, 1.831, 16.34], [3.18, 1.834, 18.244], [4.772, 0.917, 18.82], [4.759, 0.896, 15.78], [3.178, 1.832, 21.285], [3.147, 1.855, 23.179], [4.779, 0.926, 23.764], [4.77, 0.957, 20.712], [1.61, 4.59, 16.396], [1.609, 4.592, 18.283], [3.185, 3.664, 18.83], [3.181, 3.672, 15.742], [1.585, 4.584, 21.275], [1.589, 4.553, 23.228], [3.19, 3.673, 23.75], [3.219, 3.646, 20.715], [0.007, 1.844, 26.241], [0.004, 1.847, 28.149], [1.617, 0.914, 28.653], [1.587, 0.921, 25.654], [-1.594, 4.592, 26.207], [-1.598, 4.592, 28.1], [0.0, 3.705, 28.673], [-0.002, 3.671, 25.659], [3.176, 1.848, 26.207], [3.178, 1.854, 28.089], [4.747, 0.914, 28.642], [4.778, 0.924, 25.72], [1.596, 4.584, 26.211], [1.598, 4.587, 28.103], [3.182, 3.673, 28.676], [3.186, 3.676, 25.643]]}, "run_times": ["r²SCAN+rVV10 relaxation of a strained layer in VASP, 2 runs (32 atoms): 709 to 1,568 s each on 16 vCPUs (AMD EPYC, Intel Xeon).", "r²SCAN and HSE06 levels of a strained layer in VASP, 2 runs (32 atoms): 1,027 to 1,230 s each on 16 vCPUs (AMD EPYC).", "r²SCAN levels of a strained layer, without and with spin–orbit coupling, in VASP, 2 runs (32 atoms): 379 to 554 s each on 16 vCPUs (AMD EPYC, Intel Xeon).", "r²SCAN relaxation of the superlattice in VASP, 2 runs (96 atoms): 556 to 792 s each on 60 vCPUs (AMD EPYC, Intel Xeon)."]}